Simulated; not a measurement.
{"formula": "RhPd5Al6", "space_group": "Cmmm", "property": "plasma frequency and Fermi velocity", "method": {"name": "r²SCAN", "program": "The DFT code and BoltzTraP2 26.3.1", "known_error": "In our tests on 28 metals, its plasma frequencies missed the measured ones by 13% in the median and were mostly too high, most of all in the magnets Fe and FeSn, at 1.7 and 2.6 times the measured."}, "notes": ["BoltzTraP2 interpolated the bands from 1368 irreducible k-points. The sums over the Fermi surface are at 300 K, without spin–orbit coupling. The plasma frequency is Drude's, unscreened. All electrons are taken to have one mean free path λ, which isn't calculated. Correlations that make electrons heavier are left out."], "values": {"plasma_frequency_eV": 6.69, "rms_fermi_velocity_1e5_m_per_s": 8.22, "resistivity_times_mean_free_path_1e-16_ohm_m2": 9.39, "lowest_plasma_frequency_eV": 6.47, "highest_plasma_frequency_eV": 6.92, "resistivity_times_mean_free_path_along_best_axis_1e-16_ohm_m2": 8.98, "resistivity_times_mean_free_path_along_worst_axis_1e-16_ohm_m2": 9.72}, "structure": {"cell": {"a": 4.298, "b": 12.91, "c": 6.077}, "sites": [["Rh", "2a", 0, 0, 0], ["Pd", "2d", 0, 0, 0.5], ["Pd", "4i", 0, 0.3331, 0], ["Pd", "4j", 0, 0.3319, 0.5], ["Al", "4l", 0, 0.5, 0.2455], ["Al", "8n", 0, 0.1644, 0.2478]], "relaxed_in": "r²SCAN", "starting_structure": "a calculated one from the Alexandria database"}, "ground_state": {"method": "r²SCAN", "program": "dft", "energy_above_hull_meV_per_atom": 49, "magnetic_order": "none"}, "notes_on_the_results": {"notes": ["The plasma frequency is 6.92 eV along a, 6.66 along b and 6.47 along c, with a root mean square of 6.69. On their own k-mesh, these sums have 0.36 states per eV and atom at the Fermi level.", "The resistivity times λ is 8.98 × 10⁻¹⁶ Ω m² along a, 9.49 along b and 9.72 along c, with a harmonic mean of 9.39."]}, "run_times": {"this_property": ["r²SCAN single point with band energies, 8 runs (12 atoms, 270 k-points): from 8 s (bands at 88 k-points) to 17 s (bands at 684 k-points) on 16 vCPUs (AMD EPYC), summing to 1.8 min.", "BoltzTraP2, band interpolation and Boltzmann transport, 4 runs (12 atoms, 8 bands): from 9 s (88 irreducible k-points) to 17 s (1,368 irreducible k-points) on 4 vCPUs (AMD EPYC), summing to 51 s.", "Together these used 32 vCPU-minutes."]}}